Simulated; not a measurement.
{"formula": "YSc5Se6", "space_group": "C2/m", "property": "optical response and colour of a metal", "method": {"name": "r²SCAN", "program": "dft", "known_error": "In our tests on 21 metals, its reflectance near 633 nm missed the measured one by 4 percentage points in the median, but by 19 to 28 in copper, TiN and AuAl₂, and in an earlier test by 38 in VN."}, "notes": ["The spectrum is that of independent particles, without local fields or spin–orbit coupling. The free electrons' damping isn't calculated, but taken as 0.1 eV. The transitions between bands are smeared by 0.1 eV, and their lifetimes, which would smooth peaks and dips, are left out.", "A reflectance is a flat surface's at normal incidence, and the colour is that of its mirror reflection in daylight. They and ε are means over polarisations. The film is free-standing and has that mean ε, and the sunlight is AM1.5G. The sphere is far smaller than the wavelength, and a value for a range is a mean over photon energy. The dip is the lowest clear local minimum from 390 to 750 nm, and its place is only rough.", "The lowest plasmon is taken as the first energy at which ε₁ rises through zero with an ε₂ under 2, or under 5 if that zero is sharp. The strongest peak of energy loss can lie far higher."], "values": {"unscreened_plasma_energy_of_free_electrons_eV": 5.15, "least_unscreened_plasma_energy_over_polarisations_eV": 4.73, "polarisation_of_plasmon_and_onset": "in the direction in which the crystal conducts best", "lowest_plasmon_eV": 2.49, "interband_onset_eV": null, "width_of_clear_window_above_plasmon_eV": 0.0, "reflectance_percent": {"450 nm": 7, "550 nm": 41, "633 nm": 64, "650 nm": 67}, "permittivity_at_633_nm": {"ε1": -3.9, "ε2": 2.5}, "dip_in_reflectance": {"wavelength_nm": 430, "reflectance_percent": 6}, "interband_ε2": {"0.5 eV": 17, "0.75 eV": 5.2, "1 eV": 3.3, "1.25 eV": 2.6, "1.5 eV": 2.6, "2 eV": 2.1, "3 eV": 1.1, "5 eV": 7.6}, "plasmonic_quality_−ε1/ε2_at_633_nm": 1.5, "colour_CIELAB": {"L*": 71, "a*": 10, "b*": 58, "C*": 59}, "sunlight_absorbed_by_an_opaque_piece_percent": 36, "daylight_through_a_10_nm_film_percent": 78, "width_of_hyperbolic_range_eV": 0.0, "absorption_of_a_small_sphere_in_water_um2_per_um3": {"400 to 700 nm": 42, "700 to 1350 nm": 9.2}, "mean_interband_ε2_from_800_to_2500_nm": 4.7}, "structure": {"cell": {"a": 6.747, "b": 11.71, "c": 6.756, "beta": 109.51}, "sites": [["Y", "2a", 0, 0, 0], ["Sc", "2d", 0, 0.5, 0.5], ["Sc", "4g", 0, 0.3348, 0], ["Sc", "4h", 0, 0.16, 0.5], ["Se", "4i", 0.2585, 0, 0.7473], ["Se", "8j", 0.2434, 0.3281, 0.7436]], "relaxed_in": "r²SCAN", "starting_structure": "a calculated one from the Alexandria database"}, "ground_state": {"method": "r²SCAN", "program": "dft", "energy_above_hull_meV_per_atom": 36, "magnetic_order": "none"}, "notes_on_the_results": {"notes": ["The free electrons' plasma energy is 5.15 eV (5.4 at 17° from a, 5.3 at 36° from c and 4.7 along b). The plasmon is given for light polarised in the direction in which the crystal conducts best. With the transitions between bands, the lowest plasmon lies at 2.49 eV, where that polarisation's ε₁ rises through zero and ε₂, with the free electrons' part, is 1.9.", "Up to 8 eV, the mean ε₂ of the transitions between bands has a local peak of 8.6 at 5.4 eV. For light polarised in the direction in which the crystal conducts best, the ε₂ of the transitions between bands is already over 1 at 0.3 eV, the lowest energy that is looked at, so no onset is given. It is over 1 at the plasmon, so no clear window, in which it would stay under 1, opens there.", "At 633 nm, depending on the polarisation, the reflectance runs from 62 to 65%, a contrast of 3 points.", "Between 0.5 and 5 eV, a small sphere of it in water absorbs with its most prominent peak at 2.04 eV, where its cross-section for each volume is 91 μm² per μm³ and ε is −3.2 + 2.3i for the polarisation that absorbs most. The sphere's plasmon needs ε₁ near −3.5 and a small ε₂.", "From 7.68 eV to 7.75 eV, ε₁ is negative for one polarisation and positive for another. But to count as hyperbolic it has to be larger in size than ε₂ in both, and no such range is 0.05 eV wide. Within that stretch it comes nearest at 7.72 eV, where ε is −0.21 + 7.5i at 27° from a and 0.17 + 7.3i along b."]}, "run_times": {"this_property": ["r²SCAN single point with independent-particle optics (12 atoms, 294 k-points, 186 bands, k·p interpolation between the k-points): 68 s on 16 vCPUs (AMD EPYC)."]}}